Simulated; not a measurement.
{"formula": "LaSc2Mg", "space_group": "Immm", "property": "magnetic ground state among collinear orders", "method": {"name": "r²SCAN", "program": "dft", "known_error": "On metals with no moment on V to Ni or in an f shell in our tests, it told rightly whether a magnet has a net moment or is an antiferromagnet in 4 of 7, gave moments to 7 of 18 that have no magnetic order, and made weak magnets' moments several times too large. Its competing phases and elements may have used any of our builds. Put on one zero, their energies agreed within 0.13 meV per atom in nine of ten, but about one magnetic run in fifty ended in another state."}, "notes": ["The moments are spins alone, and a site's is that within a sphere whose radius is about 0.4 of its atom's shortest bond."], "caution": "Some of these results are doubtful; see the notes after them.", "structure": {"cell": {"a": 3.626, "b": 5.561, "c": 10.946}, "sites": [["La", "2a", 0, 0, 0], ["Sc", "4j", 0.5, 0, 0.2729], ["Mg", "2c", 0.5, 0.5, 0]], "relaxed_in": "r²SCAN", "starting_structure": "a calculated one from the Alexandria database"}, "values": {"magnetic_order": "antiferromagnetic", "kind_of_order_is_decided_in_this_method": true, "net_moment_μB_per_formula_unit": 0.0, "site_moments_μB": {"Sc": [0.3, -0.3]}, "list_of_orders": [{"order": "the ground state's order (spins opposed in none of the Sc–Sc pairs at 3.35 Å and all at 4.95 Å)", "energy_meV_per_magnetic_atom": -10.6}, {"order": "spins opposed in half of the Sc–Sc pairs at 3.35 Å and none at 4.95 Å (0.2 μB on Sc)", "energy_meV_per_magnetic_atom": -3.6}, {"order": "no moments", "energy_meV_per_magnetic_atom": 0}]}, "ground_state": {"method": "r²SCAN", "program": "dft", "energy_above_hull_meV_per_atom": 97}, "notes_on_the_results": {"notes": ["By their coarse meshes of k-points, the list's energies can be several meV off.", "Spins are parallel out to 3.63 Å, and opposed in all of the Sc–Sc pairs at 4.97 Å and in none at 5.56 Å. The spins form alternating (001) layers, 5.5 Å apart. Only some starts reach its moments, and DFT often gives such a metal moments that the real one lacks, so this one's may not be real.", "This is the lowest state found from 12 collinear starts. The list's distances and energies, per Sc, are from rougher runs with fewer k-points, on the structure relaxed from parallel spins. With the two compared states relaxed and with the full k-points, this state lies 13.5 meV per Sc below the state without moments."]}}